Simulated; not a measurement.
{"material": "amorphous SiO₂/largely crystalline HfO₂ with an oxide layer of 75% Sm and 25% Ti", "family": "dipole layers between amorphous silica and largely crystalline hafnia", "design": {"dopant": "Ti", "codopant": "Sm", "share": 75}, "added_cations_1e14_per_cm2": {"Sm": 5.44, "Ti": 1.81}, "method": "Learned potentials made this structure. NEP89 quenched the two films, and PET-MAD relaxed them, and then, with every mass set to 25 u, melted the middle of the stack at 5000 K, held it at 3200 K for 4.5 ps, cooled it to 1400 K in 9 ps and then to 100 K, and relaxed it. r²SCAN in our DFT code at 500 eV (PAW, Γ point, dipole correction) then relaxed it for up to 12 steps, towards 0.12 eV/Å. Atoms tagged 0 stayed where the potentials put them, and those tagged 2 moved as one body. The undoped stacks' and crystalline oxides' values were calculated beforehand in our DFT code, with the same PAW files. A threshold shift is the vacuum step of a blank, which is the same stack with a layer of HfO₂, less this stack's. The learned potential is poor for open 4f shells, so it melted Y in place of Sm, and only the DFT relaxation tells the two apart. There Sm is trivalent, with its 4f electrons held in the core, so their levels are left out of the gap.", "check_against_measurements": "This method missed its check: for six elements, differences between mean shifts were 0.32 V off, where 0.25 was allowed and predicting no change gives 0.44. That supports a large change's direction, and not its size. The other quantities are unchecked. No measured shift was compared for Sm. Measured with Ti alone, in other stacks: about +0.25 V for 1 nm of its oxide (Maeng et al., Applied Physics Letters 96, 082905, 2010).", "limits": "There is no silicon channel, gate metal or fixed charge, and the layer was put at the interface by hand. The potentials have no explicit long-range electrostatics. PET-MAD's energies favour large dipoles more than r²SCAN's do, so it probably exaggerates differences between layers. The slab's free faces can set its gap. The melt's height is fixed by an assumed volume for each oxide, which the added thickness mostly repeats.", "note": "This is one small glass. Its step scatters from glass to glass by 0.6 to 1.2 V, depending on the layer, so only the mean of many is a prediction. A state's shares are as our DFT code divides it among the atoms, and another division would give other shares.", "caution": "Some of these results are doubtful; see the notes after them.", "zero_of_the_shifts": "The blank only adds HfO₂ to HfO₂, which should shift nothing, yet its vacuum step lies 0.26 ± 0.05 V from that of the stack with no layer, for an unknown cause. So the zero of these shifts is unsure by about that much, and those from the blank were mostly more negative than the measured ones.", "threshold_shift_of_all_cells_V": {"mean": -0.375, "standard_error": 0.073, "cells": 128, "mean_from_the_stack_with_no_layer": -0.11}, "r2SCAN": {"vacuum_step_hafnia_less_silica_eV": -0.955, "slab_gap_eV": 3.847, "highest_filled_state_shares": {"O": 0.95, "Si": 0.0, "Hf": 0.04, "Sm": 0.01, "Ti": 0.0}, "lowest_empty_state_shares": {"O": 0.24, "Si": 0.0, "Hf": 0.04, "Sm": 0.03, "Ti": 0.69}, "threshold_shift_V": -0.335, "largest_force_left_eV_per_angstrom": 0.094, "dopants": {"Sm": {"effective_coordination_number": 5.41, "oxygen_bond_angstrom": 2.317, "share_of_its_oxygens_on_Si": 0.44, "share_of_its_oxygens_on_Hf": 0.48}, "Ti": {"effective_coordination_number": 3.84, "oxygen_bond_angstrom": 1.816, "share_of_its_oxygens_on_Si": 0.14, "share_of_its_oxygens_on_Hf": 0.43}}, "Si_O_Si_bridges": 43, "oxygens_on_one_Si": 10, "O_O_bonds": 0}, "structure_from_the_learned_potentials": {"cell_angstrom": [10.5, 10.5, 29.0], "elements": "O Si O Si O O O Si Si Si Si O O O O O O O Si O O O O O O O O Si Si O O O Si Si Si Si O O O O O Si O Si Si O O Si O O O Si Si Si O O Si O O O O O O O O O O Si Si O O Si O O O Hf Hf O O O O Hf Hf O O Hf O O O Hf Hf O Hf O O O O O O Hf Hf Hf O Hf Hf O O O O O O O O O Hf Hf Hf O O O O Hf Hf O O O Hf O O Hf O Hf Hf O Hf O O O O Hf O O O O O Sm Sm O O O Sm Ti O O O Ti Sm O O O Sm Sm O O O", "tags": "000111001000100001110011001000101100001100001110000111111100111110111110122111221122221221111121112222111211111111122221222222111121212122122222111111111111111111111", "positions_angstrom": [[5.39, 8.342, 5.788], [2.246, 3.444, 5.872], [2.34, 6.485, 7.856], [2.06, 1.197, 10.985], [9.144, 5.162, 10.667], [7.952, 9.116, 14.476], [1.194, 2.421, 5.154], [0.856, 8.887, 6.37], [7.808, 4.444, 10.091], [4.861, 2.137, 6.486], [2.404, 6.354, 6.227], [0.125, 1.775, 7.479], [9.615, 9.793, 10.332], [1.341, 10.381, 5.933], [5.27, 7.155, 8.103], [6.27, 3.005, 6.498], [5.158, 4.375, 8.347], [3.334, 3.923, 9.938], [1.764, 8.816, 13.343], [5.437, 6.659, 12.92], [3.773, 2.955, 5.579], [7.704, 4.504, 8.382], [8.819, 0.369, 12.602], [3.491, 4.616, 12.68], [3.962, 6.274, 5.858], [1.108, 8.76, 7.968], [2.544, 8.049, 9.965], [6.443, 4.4, 7.351], [5.823, 9.786, 6.402], [7.312, 9.922, 5.813], [7.768, 6.055, 13.639], [1.628, 7.661, 5.632], [6.525, 5.529, 12.643], [6.734, 1.763, 10.996], [0.986, 2.712, 8.459], [5.941, 8.342, 8.959], [6.418, 5.698, 6.359], [5.719, 9.681, 8.03], [3.084, 10.468, 10.897], [0.476, 9.132, 12.437], [4.353, 1.982, 8.037], [0.433, 1.247, 5.976], [5.031, 0.62, 5.928], [8.786, 10.09, 6.365], [10.03, 10.298, 11.822], [5.026, 8.616, 10.321], [3.124, 8.383, 12.385], [1.553, 7.498, 8.869], [9.752, 8.802, 6.102], [9.444, 0.815, 5.514], [1.853, 4.984, 5.537], [2.747, 4.021, 11.425], [0.156, 5.114, 10.169], [3.536, 8.891, 10.878], [0.652, 1.042, 11.778], [2.684, 2.405, 11.931], [3.752, 9.907, 15.185], [5.36, 2.399, 10.34], [0.121, 3.906, 9.106], [8.699, 10.322, 7.981], [7.503, 8.408, 9.38], [6.704, 5.232, 11.023], [6.352, 1.562, 12.546], [0.442, 6.591, 9.594], [1.718, 1.758, 9.533], [2.088, 3.343, 7.471], [1.247, 4.636, 11.286], [8.242, 9.899, 9.473], [4.539, 3.137, 9.172], [7.849, 2.895, 10.572], [7.205, 0.43, 10.172], [5.295, 6.881, 6.502], [3.79, 7.694, 19.186], [7.817, 0.492, 23.842], [7.488, 9.242, 22.028], [4.518, 5.652, 19.594], [9.47, 2.577, 16.586], [0.809, 7.48, 20.243], [10.257, 0.496, 23.791], [4.96, 9.248, 21.832], [2.458, 5.708, 15.629], [2.845, 3.853, 16.592], [1.126, 3.992, 22.317], [2.566, 3.99, 23.844], [5.007, 7.496, 23.79], [8.962, 5.742, 23.417], [8.719, 2.712, 18.707], [7.816, 3.992, 23.846], [2.239, 2.242, 22.029], [10.306, 2.108, 19.738], [7.37, 0.638, 18.479], [6.084, 2.281, 18.301], [7.227, 4.051, 18.558], [1.065, 0.546, 20.158], [2.567, 0.491, 23.843], [4.901, 0.448, 14.666], [6.158, 4.162, 13.485], [2.528, 2.659, 14.882], [7.489, 2.243, 22.03], [3.711, 5.741, 23.418], [3.712, 9.24, 23.417], [6.376, 3.993, 22.318], [6.144, 4.035, 20.223], [10.428, 5.839, 19.448], [10.408, 9.241, 19.645], [2.239, 9.242, 22.029], [3.178, 2.43, 18.04], [3.642, 3.971, 20.155], [6.199, 7.458, 20.125], [0.571, 3.985, 20.04], [9.49, 2.028, 14.707], [5.985, 5.606, 18.052], [7.925, 3.942, 16.556], [3.222, 10.322, 16.666], [4.576, 2.301, 19.703], [1.125, 0.492, 22.318], [8.962, 2.242, 23.419], [10.257, 3.997, 23.788], [10.211, 2.249, 21.833], [9.009, 8.17, 18.789], [7.817, 7.492, 23.843], [1.126, 7.492, 22.315], [8.962, 9.242, 23.418], [2.566, 7.49, 23.841], [10.21, 9.251, 21.832], [10.21, 5.75, 21.832], [4.973, 9.233, 19.748], [3.694, 0.338, 19.528], [9.024, 0.347, 19.596], [7.293, 7.356, 18.337], [2.239, 5.74, 22.029], [2.21, 0.575, 18.139], [6.376, 7.492, 22.317], [8.062, 0.977, 16.646], [6.376, 0.491, 22.317], [8.464, 5.629, 19.016], [7.489, 5.741, 22.031], [10.258, 7.497, 23.788], [1.256, 9.248, 18.174], [3.712, 2.241, 23.419], [4.961, 2.247, 21.835], [5.006, 3.996, 23.79], [5.007, 0.493, 23.789], [4.96, 5.75, 21.834], [9.816, 7.017, 15.538], [6.446, 5.063, 15.537], [4.499, 2.61, 13.814], [3.974, 8.284, 15.347], [6.395, 9.316, 18.235], [4.656, 3.886, 15.71], [0.732, 2.817, 13.757], [0.569, 5.7, 15.328], [0.283, 4.891, 13.813], [0.468, 1.683, 17.814], [2.378, 10.071, 14.177], [8.248, 7.458, 14.819], [3.543, 6.585, 13.861], [7.168, 7.076, 16.296], [3.351, 5.381, 17.98], [0.713, 6.216, 17.732], [7.577, 0.667, 14.302], [2.521, 7.403, 17.356], [0.537, 3.915, 16.219], [1.517, 7.469, 14.135], [6.144, 0.521, 20.225]]}, "structure_after_r2SCAN": {"cell_angstrom": [10.5, 10.5, 29.0], "elements": "O Si O Si O O O Si Si Si Si O O O O O O O Si O O O O O O O O Si Si O O O Si Si Si Si O O O O O Si O Si Si O O Si O O O Si Si Si O O Si O O O O O O O O O O Si Si O O Si O O O Hf Hf O O O O Hf Hf O O Hf O O O Hf Hf O Hf O O O O O O Hf Hf Hf O Hf Hf O O O O O O O O O Hf Hf Hf O O O O Hf Hf O O O Hf O O Hf O Hf Hf O Hf O O O O Hf O O O O O Sm Sm O O O Sm Ti O O O Ti Sm O O O Sm Sm O O O", "tags": "000111001000100001110011001000101100001100001110000111111100111110111110122111221122221221111121112222111211111111122221222222111121212122122222111111111111111111111", "positions_angstrom": [[5.39, 8.342, 5.788], [2.246, 3.444, 5.872], [2.34, 6.485, 7.856], [2.05, 1.124, 10.924], [9.156, 5.153, 10.663], [8.344, 8.896, 14.404], [1.194, 2.421, 5.154], [0.856, 8.887, 6.37], [7.832, 4.417, 10.078], [4.861, 2.137, 6.486], [2.404, 6.354, 6.227], [0.125, 1.775, 7.479], [9.653, 9.637, 10.306], [1.341, 10.381, 5.933], [5.27, 7.155, 8.103], [6.27, 3.005, 6.498], [5.158, 4.375, 8.347], [3.324, 3.854, 9.902], [1.83, 8.767, 13.387], [5.551, 6.691, 12.85], [3.773, 2.955, 5.579], [7.704, 4.504, 8.382], [8.82, 0.263, 12.513], [3.557, 4.482, 12.607], [3.962, 6.274, 5.858], [1.108, 8.76, 7.968], [2.562, 8.031, 9.952], [6.443, 4.4, 7.351], [5.823, 9.786, 6.402], [7.312, 9.922, 5.813], [7.862, 5.93, 13.616], [1.628, 7.661, 5.632], [6.58, 5.508, 12.611], [6.796, 1.724, 10.958], [0.986, 2.712, 8.459], [5.941, 8.342, 8.959], [6.418, 5.698, 6.359], [5.719, 9.681, 8.03], [3.121, 10.438, 10.864], [0.527, 9.067, 12.489], [4.353, 1.982, 8.037], [0.433, 1.247, 5.976], [5.031, 0.62, 5.928], [8.786, 10.09, 6.365], [10.053, 10.166, 11.795], [5.049, 8.6, 10.327], [3.145, 8.331, 12.366], [1.553, 7.498, 8.869], [9.752, 8.802, 6.102], [9.444, 0.815, 5.514], [1.853, 4.984, 5.537], [2.736, 3.946, 11.385], [0.166, 5.118, 10.169], [3.557, 8.858, 10.873], [0.652, 0.919, 11.697], [2.633, 2.336, 11.879], [3.885, 9.736, 15.196], [5.418, 2.39, 10.32], [0.121, 3.906, 9.106], [8.699, 10.322, 7.981], [7.51, 8.371, 9.344], [6.721, 5.19, 10.991], [6.404, 1.478, 12.491], [0.438, 6.594, 9.588], [1.717, 1.715, 9.489], [2.088, 3.343, 7.471], [1.278, 4.65, 11.267], [8.278, 9.837, 9.462], [4.571, 3.121, 9.169], [7.913, 2.864, 10.555], [7.256, 0.393, 10.136], [5.295, 6.881, 6.502], [3.939, 7.444, 19.19], [7.952, 0.211, 23.838], [7.624, 8.961, 22.024], [4.656, 5.406, 19.587], [9.537, 2.233, 16.606], [1.037, 7.204, 20.235], [10.393, 0.216, 23.787], [5.096, 8.967, 21.828], [2.518, 5.442, 15.604], [2.991, 3.608, 16.607], [1.262, 3.711, 22.313], [2.702, 3.71, 23.84], [5.143, 7.215, 23.786], [9.098, 5.461, 23.413], [8.753, 2.336, 18.747], [7.952, 3.711, 23.842], [2.375, 1.961, 22.026], [10.408, 1.83, 19.737], [7.493, 0.378, 18.521], [6.148, 1.992, 18.286], [7.317, 3.74, 18.544], [1.201, 0.282, 20.156], [2.702, 0.21, 23.839], [5.057, 0.229, 14.668], [6.152, 4.144, 13.42], [2.62, 2.455, 14.9], [7.624, 1.962, 22.026], [3.847, 5.46, 23.414], [3.848, 8.959, 23.413], [6.512, 3.712, 22.315], [6.246, 3.748, 20.212], [10.52, 5.613, 19.455], [10.557, 8.938, 19.666], [2.374, 8.961, 22.025], [3.252, 2.179, 18.066], [3.755, 3.734, 20.139], [6.334, 7.16, 20.134], [0.625, 3.708, 20.018], [9.516, 1.744, 14.728], [6.141, 5.357, 18.04], [8.031, 3.627, 16.557], [3.364, 10.098, 16.691], [4.679, 2.05, 19.713], [1.261, 0.211, 22.314], [9.098, 1.961, 23.415], [10.393, 3.716, 23.784], [10.347, 1.968, 21.829], [9.239, 7.664, 18.947], [7.953, 7.211, 23.839], [1.262, 7.211, 22.311], [9.098, 8.961, 23.414], [2.702, 7.209, 23.838], [10.346, 8.97, 21.828], [10.346, 5.47, 21.828], [5.126, 8.96, 19.752], [3.834, 0.055, 19.516], [9.163, -0.009, 19.579], [7.46, 7.042, 18.376], [2.374, 5.46, 22.025], [2.325, 0.327, 18.165], [6.512, 7.211, 22.314], [8.164, 0.643, 16.674], [6.511, 0.21, 22.313], [8.578, 5.252, 19.008], [7.625, 5.46, 22.027], [10.393, 7.216, 23.784], [1.318, 9.023, 18.133], [3.847, 1.96, 23.415], [5.097, 1.967, 21.831], [5.142, 3.715, 23.786], [5.143, 0.212, 23.786], [5.096, 5.47, 21.83], [9.952, 6.758, 15.652], [6.567, 4.894, 15.558], [4.58, 2.453, 13.721], [4.127, 8.122, 15.333], [6.603, 9.009, 18.294], [4.773, 3.625, 15.735], [0.769, 2.612, 13.762], [0.631, 5.375, 15.459], [0.348, 4.749, 13.852], [0.563, 1.412, 17.822], [2.52, 10.002, 14.196], [8.449, 7.249, 14.844], [3.591, 6.439, 13.804], [7.337, 6.944, 16.325], [3.54, 5.139, 17.935], [0.84, 5.847, 17.736], [7.579, 0.408, 14.321], [2.631, 7.223, 17.301], [0.582, 3.591, 16.194], [1.613, 7.467, 14.246], [6.275, 0.251, 20.234]]}, "notes_on_the_results": {"known_limit": "Where our DFT code holds a lanthanide's 4f shell in the core, it uses pslibrary's PAW files with an added f projector. That projector was set by agreement with VASP, so a repeat in VASP isn't wholly independent. "}, "run_times": ["melt and quench of 2 cells with the learned potential PET-MAD, 64 runs (165 atoms): 2,816 to 5,030 s each on 4 vCPUs (AMD EPYC, Intel Xeon).", "r²SCAN relaxation in our DFT code, 128 runs (165 atoms): 167 to 1,316 s each on 16 vCPUs (AMD EPYC, Intel Xeon).", "HSE06 single point in our DFT code, 4 runs (165 atoms): 504 to 948 s each on 16 vCPUs (AMD EPYC, Intel Xeon)."]}